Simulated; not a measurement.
{"formula": "Ti12SnBi3", "space_group": "Pmmm", "property": "magnetic moments under pressure", "method": {"name": "r²SCAN, from cells of slightly less and more volume with the shape and atoms relaxed, at 0 K", "program": "dft", "known_error": "In our tests of r²SCAN on three strongly magnetic metals, the net moment's fall with pressure was within 12% of the measured one in two of them, but three times too small in YFe₂, and in 29 crystals whose d ln m/d ln V was 1 or more, another meta-GGA found no magnetic order in half, and typically differed by a factor of two in the rest."}, "notes": ["The values leave out spin–orbit coupling.", "The remaining notes are on the crystal's structure and ground state.", "r²SCAN can give a metal moments that are too large, or that the real one lacks, and can choose the wrong order."], "caution": "Some of these results are doubtful; see the notes after them.", "values": {"log_moment_slope_with_log_volume": 1.57, "hydrostatic_bulk_modulus_GPa": 108}, "structure": {"cell": {"a": 5.302, "b": 5.303, "c": 10.594}, "sites": [["Ti", "2m", 0, 0.2552, 0], ["Ti", "2n", 0, 0.2488, 0.5], ["Ti", "2s", 0.5, 0, 0.1233], ["Ti", "2s", 0.5, 0, 0.3751], ["Ti", "4x", 0.2529, 0.5, 0.2474], ["Sn", "1f", 0.5, 0.5, 0], ["Bi", "1h", 0.5, 0.5, 0.5], ["Bi", "2q", 0, 0, 0.2498]], "relaxed_in": "r²SCAN", "starting_structure": "a guess, made by putting other elements into another crystal's structure, and relaxing or resizing it with learned potentials"}, "ground_state": {"method": "r²SCAN", "program": "dft", "energy_above_hull_meV_per_atom": 4, "magnetic_order": "ferromagnetic"}, "notes_on_the_results": {"notes": ["With 2% less and more volume (steps of 0.02 in ln V), and the shape and atoms relaxed, in the same magnetic order, the pressure changes by +2.25 and −2.08 GPa, which is a bulk modulus of 108 GPa. Each 1% of volume changes a by 0.36%, b by 0.33% and c by 0.31%.", "The integral of the spin density's size, which is 0.71 μB per atom, changes by −3.38% when squeezed and by +2.91% when stretched, so d ln m/d ln V is 1.57. The net moment changes by −0.356 and +0.303 μB per formula unit.", "Its elastic constants didn't settle whether the structure is mechanically stable, and these results are for it with its symmetry kept."]}, "run_times": {"this_property": ["r²SCAN relaxation in a fixed cell, 8 runs (16 atoms, 294 k-points, spin-polarised): from 57 s (4 steps) to 2.1 min (3 steps) on 16 vCPUs, summing to 9.3 min."]}}